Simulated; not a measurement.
{"material": "amorphous Al₀.₅Hf₀.₅O₁.₂₇N₀.₃₂ on Si", "family": "amorphous insulators on silicon, germanium and other cubic channels", "design": {"channel": "Si", "host": "Hf", "guest": "Al", "share": 0.5, "nitrogen": 0.2}, "what": "one periodic stack of amorphous Al₀.₅Hf₀.₅O₁.₂₇N₀.₃₂ and Si(001), with two interfaces", "formula": "Al24Hf24N18O73Si88", "method": "A stack is periodic, with two abrupt interfaces on Si(001), and has no native oxide, interlayer, hydrogen or fixed charge. The insulator has just enough extra anions to take the electrons of the faces' cut bonds. The insulator was melted and quenched between the faces by the learned potential PET-MAD, with every mass set to 25 u, under restraints that keep the channel whole, its back bonds free of anions, the anions apart and the film unpolarised. Then r²SCAN relaxed it for up to about eight steps at one k-point, with the channel's inner planes held, and lined up the two sides by the potentials at their atoms. The insulator's edges are medians over 6 cells of the glass alone, which PET-MAD quenched and r²SCAN relaxed. They are from PBE0 with 1/ε∞ of exact exchange, in one snapshot of PET-MAD's zero-point and 300 K vibrations. The channel's edges are HSE06's at r²SCAN's lattice, with the valence edge raised as spin–orbit coupling raises r²SCAN's. The code is our DFT code, but for the channel's lattice and spin–orbit shift and the glass's ε∞, which are VASP's.", "check_against_measurements": {"summary": "This method failed its check, against internal photoemission from one group on 12 channels and photoemission from seven groups on silicon. Between channels, a change in the insulator's conduction edge over the channel's valence edge was 0.68 eV off (root mean square), where 0.5 was allowed and predicting no change gives 0.70. A change of insulator was 0.69 eV off for electrons, against 0.64, and 0.87 for holes, against 0.92. Without silica, both were about twice as far off as predicting no change. Against internal photoemission, the conduction edges of insulators other than silica lay 0.5 eV too low on silicon, on average, and 0.5 eV too high on germanium. Barriers for holes were 0.7 eV too high on average, and Al₂O₃'s and HfO₂'s on silicon 0.9 to 2.3 eV too high. Nine of the alloy channels weren't compared, SiGe among them. The channel's gap, which the barrier for electrons subtracts, is unchecked, as are the density, the permittivity and the bonds.", "properties": {}}, "caveats": ["The potential feels no long-range field, and it sets where the ions near the interface end up, and so the interface's dipole. Melting eight pairs again in r²SCAN moved their mean barriers by up to 0.7 eV, and the standard errors leave that out.", "A stack has a gap if r²SCAN gives it over 0.3 eV at its one k-point. The others are averaged in, and the mean is unsound if they are the majority.", "By our own rule, a cell is partly crystallised if its cations' strongest Bragg peak is over half a perfect crystal's. Glassy ones have 0.15 to 0.4 of it, and some lie between.", "The hybrid's gaps of these glasses can miss those of real films by about 2 eV either way. Silica's is 9.9 eV against a measured 8.9 (Afanas'ev and Stesmans, 2000)."], "against_photoemission": "This very pair wasn't compared. In the check's Al₂Hf₂O₇ on Si, the insulator's conduction edge over the channel's valence edge is 0.76 eV below one group's measured value, and the barrier for holes is 1.77 eV above one group's measured value. Nitrogen moves the valence edge, and this design may miss by another amount.", "this_stack": {"electron_barrier_ev": 1.073, "hole_barrier_ev": 3.325, "r2scan_gap_at_one_k_point_ev": 1.113}, "mean_of_all_stacks": {"electron_barrier_ev": 1.134, "hole_barrier_ev": 3.261, "percent_with_a_gap": 80.0}, "partly_crystallised": false, "strongest_bragg_peak_of_the_cations": 0.231, "mean_atom_of_the_channel_faces": {"bonds_to_insulator_anions": 2.0, "bonds_to_insulator_cations": 0.0, "bonds_along_the_face": 0.0, "share_with_under_four_bonds": 0.0}, "largest_force_left_ev_angstrom": 0.159, "quench_ps": 14.1, "structure_from_learned_potential": {"lattice_angstrom": [[10.88, 0.0, 0.0], [0.0, 10.88, 0.0], [0.0, 0.0, 30.573]], "sites_fractional": [["Si", 0.0146, 0.0256, 0.4449], ["Si", 0.2167, 0.2224, 0.4437], ["Si", 0.9807, 0.4988, 0.4462], ["Si", 0.286, 0.7707, 0.4504], ["Si", 0.4904, 0.978, 0.4462], ["Si", 0.7995, 0.2613, 0.4523], ["Si", 0.5345, 0.5263, 0.4496], ["Si", 0.7317, 0.7432, 0.4441], ["Si", 0.1205, 0.3782, 0.4021], ["Si", 0.3706, 0.1183, 0.4027], ["Si", 0.1313, 0.874, 0.4061], ["Si", 0.3841, 0.6256, 0.4036], ["Si", 0.6347, 0.3674, 0.4092], ["Si", 0.8838, 0.131, 0.3975], ["Si", 0.6235, 0.8767, 0.3981], ["Si", 0.8712, 0.6294, 0.4002], ["Si", 0.0043, 0.2564, 0.3541], ["Si", 0.2492, 0.9959, 0.3567], ["Si", 0.0039, 0.7532, 0.3582], ["Si", 0.2525, 0.5021, 0.3585], ["Si", 0.5013, 0.2496, 0.3604], ["Si", 0.7515, 0.0037, 0.356], ["Si", 0.5002, 0.7484, 0.3552], ["Si", 0.747, 0.4961, 0.358], ["Si", 0.125, 0.125, 0.3114], ["Si", 0.375, 0.375, 0.3114], ["Si", 0.125, 0.625, 0.3114], ["Si", 0.375, 0.875, 0.3114], ["Si", 0.625, 0.125, 0.3114], ["Si", 0.875, 0.375, 0.3114], ["Si", 0.625, 0.625, 0.3114], ["Si", 0.875, 0.875, 0.3114], ["Si", 0.0, 0.0, 0.2669], ["Si", 0.25, 0.25, 0.2669], ["Si", 0.0, 0.5, 0.2669], ["Si", 0.25, 0.75, 0.2669], ["Si", 0.5, 0.0, 0.2669], ["Si", 0.75, 0.25, 0.2669], ["Si", 0.5, 0.5, 0.2669], ["Si", 0.75, 0.75, 0.2669], ["Si", 0.125, 0.375, 0.2224], ["Si", 0.375, 0.125, 0.2224], ["Si", 0.125, 0.875, 0.2224], ["Si", 0.375, 0.625, 0.2224], ["Si", 0.625, 0.375, 0.2224], ["Si", 0.875, 0.125, 0.2224], ["Si", 0.625, 0.875, 0.2224], ["Si", 0.875, 0.625, 0.2224], ["Si", 0.0, 0.25, 0.1779], ["Si", 0.25, 0.0, 0.1779], ["Si", 0.0, 0.75, 0.1779], ["Si", 0.25, 0.5, 0.1779], ["Si", 0.5, 0.25, 0.1779], ["Si", 0.75, 0.0, 0.1779], ["Si", 0.5, 0.75, 0.1779], ["Si", 0.75, 0.5, 0.1779], ["Si", 0.125, 0.125, 0.1334], ["Si", 0.375, 0.375, 0.1334], ["Si", 0.125, 0.625, 0.1334], ["Si", 0.375, 0.875, 0.1334], ["Si", 0.625, 0.125, 0.1334], ["Si", 0.875, 0.375, 0.1334], ["Si", 0.625, 0.625, 0.1334], ["Si", 0.875, 0.875, 0.1334], ["Si", 0.0, 0.0037, 0.0866], ["Si", 0.2482, 0.2498, 0.087], ["Si", 0.0024, 0.4954, 0.0899], ["Si", 0.2458, 0.7548, 0.0892], ["Si", 0.5047, 0.9953, 0.0891], ["Si", 0.7461, 0.2547, 0.0894], ["Si", 0.4969, 0.5029, 0.0873], ["Si", 0.7489, 0.7499, 0.0881], ["Si", 0.1189, 0.3737, 0.0412], ["Si", 0.38, 0.1207, 0.0463], ["Si", 0.1311, 0.882, 0.0417], ["Si", 0.363, 0.6262, 0.0439], ["Si", 0.6255, 0.3801, 0.0431], ["Si", 0.8688, 0.1329, 0.044], ["Si", 0.6254, 0.8711, 0.0408], ["Si", 0.8754, 0.6184, 0.0476], ["Si", 0.9642, 0.2779, 0.9968], ["Si", 0.2865, 0.9844, 0.9964], ["Si", 0.0099, 0.7345, 0.0056], ["Si", 0.2113, 0.5301, 0.999], ["Si", 0.5169, 0.232, 0.0025], ["Si", 0.7272, 0.0282, 0.9984], ["Si", 0.4699, 0.7652, 0.9998], ["Si", 0.7722, 0.4838, 0.9986], ["N", 0.9775, 0.9072, 0.655], ["O", 0.7296, 0.8924, 0.8062], ["Al", 0.927, 0.2798, 0.825], ["N", 0.1983, 0.737, 0.6948], ["Hf", 0.474, 0.2447, 0.7747], ["Al", 0.8801, 0.5586, 0.7919], ["O", 0.3081, 0.2889, 0.4775], ["O", 0.0851, 0.9123, 0.8178], ["N", 0.1273, 0.686, 0.5788], ["O", 0.8705, 0.1624, 0.6532], ["Al", 0.2791, 0.3325, 0.5295], ["Al", 0.1575, 0.606, 0.8022], ["Al", 0.8172, 0.529, 0.6858], ["O", 0.8811, 0.5343, 0.554], ["O", 0.2655, 0.7299, 0.808], ["Hf", 0.8479, 0.4438, 0.9022], ["O", 0.0083, 0.6521, 0.7866], ["Hf", 0.4705, 0.8657, 0.9109], ["Hf", 0.9038, 0.0984, 0.9087], ["Al", 0.8551, 0.3746, 0.5339], ["N", 0.1648, 0.0006, 0.7117], ["Hf", 0.422, 0.1185, 0.8643], ["O", 0.4929, 0.5676, 0.8182], ["Al", 0.2876, 0.4475, 0.6343], ["Al", 0.5322, 0.0388, 0.6923], ["Al", 0.1564, 0.3671, 0.8611], ["O", 0.5114, 0.1922, 0.7104], ["Hf", 0.997, 0.0615, 0.6982], ["N", 0.5738, 0.3888, 0.7551], ["O", 0.1962, 0.4616, 0.5374], ["N", 0.6437, 0.559, 0.6938], ["O", 0.3472, 0.2933, 0.6453], ["Hf", 0.0149, 0.293, 0.6392], ["Al", 0.3797, 0.2228, 0.595], ["O", 0.0302, 0.5864, 0.4844], ["O", 0.3888, 0.8764, 0.4625], ["O", 0.0878, 0.3165, 0.8101], ["O", 0.1584, 0.7555, 0.8895], ["Al", 0.2216, 0.0572, 0.5927], ["O", 0.0661, 0.0922, 0.8842], ["O", 0.7895, 0.9929, 0.9504], ["O", 0.3358, 0.9349, 0.8694], ["O", 0.6109, 0.3272, 0.6358], ["Hf", 0.9172, 0.9601, 0.8062], ["O", 0.4289, 0.3229, 0.5568], ["O", 0.5823, 0.0142, 0.4868], ["Hf", 0.5272, 0.3953, 0.6889], ["Hf", 0.5144, 0.9253, 0.5967], ["Al", 0.1496, 0.6054, 0.5219], ["O", 0.3578, 0.494, 0.6848], ["O", 0.126, 0.4492, 0.6313], ["O", 0.622, 0.1319, 0.987], ["O", 0.5334, 0.0311, 0.9033], ["O", 0.9168, 0.6306, 0.8989], ["Hf", 0.3209, 0.7232, 0.5982], ["Al", 0.2057, 0.8494, 0.8465], ["O", 0.9298, 0.9262, 0.7408], ["Al", 0.362, 0.3805, 0.9259], ["O", 0.9299, 0.9825, 0.4877], ["Hf", 0.7452, 0.234, 0.6043], ["O", 0.6626, 0.1038, 0.5712], ["N", 0.9384, 0.2714, 0.5741], ["O", 0.5658, 0.9169, 0.7299], ["O", 0.3772, 0.0166, 0.6789], ["Al", 0.5792, 0.9437, 0.7869], ["O", 0.4278, 0.6784, 0.7385], ["O", 0.879, 0.9314, 0.8753], ["O", 0.6432, 0.6291, 0.4609], ["O", 0.8907, 0.9945, 0.5708], ["O", 0.247, 0.7078, 0.4958], ["Hf", 0.9967, 0.1269, 0.5303], ["O", 0.8794, 0.4358, 0.8288], ["O", 0.464, 0.4928, 0.9042], ["O", 0.629, 0.0099, 0.6475], ["O", 0.2416, 0.0663, 0.9557], ["O", 0.1207, 0.9975, 0.5538], ["O", 0.6274, 0.6213, 0.5763], ["O", 0.8987, 0.1376, 0.801], ["N", 0.2679, 0.2668, 0.8915], ["O", 0.7311, 0.7956, 0.6726], ["Al", 0.4197, 0.6912, 0.7957], ["O", 0.4806, 0.2984, 0.8415], ["N", 0.8116, 0.1888, 0.5018], ["Hf", 0.2531, 0.1602, 0.6956], ["O", 0.7234, 0.5591, 0.9545], ["O", 0.8326, 0.4886, 0.7423], ["N", 0.4962, 0.0778, 0.8053], ["N", 0.8651, 0.3793, 0.9711], ["N", 0.6511, 0.7506, 0.89], ["O", 0.6765, 0.4818, 0.8779], ["O", 0.1905, 0.5237, 0.8507], ["Al", 0.1612, 0.1632, 0.9229], ["O", 0.2516, 0.4823, 0.9489], ["Hf", 0.5432, 0.4686, 0.56], ["O", 0.4134, 0.8193, 0.5584], ["O", 0.0192, 0.1902, 0.956], ["Hf", 0.106, 0.5988, 0.9117], ["O", 0.6802, 0.8681, 0.5718], ["O", 0.7647, 0.8043, 0.493], ["O", 0.3909, 0.0655, 0.5937], ["Hf", 0.7933, 0.9091, 0.6284], ["N", 0.0824, 0.2588, 0.7082], ["O", 0.7299, 0.6329, 0.7953], ["Al", 0.5983, 0.5948, 0.9182], ["O", 0.2301, 0.2133, 0.5667], ["O", 0.0378, 0.4149, 0.8985], ["N", 0.0998, 0.1425, 0.4704], ["O", 0.2971, 0.2623, 0.7539], ["O", 0.2211, 0.898, 0.6199], ["O", 0.4488, 0.291, 0.9608], ["N", 0.3904, 0.8822, 0.9735], ["Hf", 0.7671, 0.6966, 0.5492], ["Al", 0.5311, 0.4494, 0.8529], ["Al", 0.2886, 0.6099, 0.7171], ["Hf", 0.0432, 0.8619, 0.5908], ["Hf", 0.5669, 0.7444, 0.6918], ["O", 0.3802, 0.5411, 0.5993], ["O", 0.2026, 0.5099, 0.7564], ["O", 0.4949, 0.4951, 0.4998], ["Hf", 0.7418, 0.0105, 0.5192], ["O", 0.9403, 0.6365, 0.6757], ["O", 0.5171, 0.8093, 0.8128], ["O", 0.8824, 0.3945, 0.4726], ["O", 0.7021, 0.3695, 0.5565], ["O", 0.5097, 0.6991, 0.9529], ["Al", 0.2664, 0.8919, 0.6783], ["N", 0.4472, 0.7958, 0.6449], ["O", 0.1382, 0.1367, 0.6376], ["Hf", 0.8279, 0.7958, 0.9147], ["N", 0.1038, 0.6319, 0.9795], ["O", 0.8772, 0.4293, 0.6447], ["O", 0.8536, 0.2536, 0.8792], ["Al", 0.6646, 0.7509, 0.8292], ["Hf", 0.0186, 0.782, 0.7048], ["Al", 0.152, 0.3434, 0.7555], ["O", 0.919, 0.7979, 0.9696], ["Hf", 0.9833, 0.5823, 0.6078], ["Al", 0.6682, 0.5223, 0.7545], ["N", 0.8842, 0.7481, 0.5963]]}, "structure_after_r2scan": {"lattice_angstrom": [[10.88, 0.0, 0.0], [0.0, 10.88, 0.0], [0.0, 0.0, 30.573]], "sites_fractional": [["Si", 0.0174, 0.0296, 0.4434], ["Si", 0.2194, 0.2254, 0.4421], ["Si", 0.9805, 0.499, 0.4444], ["Si", 0.2879, 0.7706, 0.45], ["Si", 0.4925, 0.9784, 0.4461], ["Si", 0.7998, 0.2633, 0.4505], ["Si", 0.5365, 0.5273, 0.4488], ["Si", 0.7328, 0.7437, 0.4431], ["Si", 0.1209, 0.3792, 0.4013], ["Si", 0.3726, 0.1188, 0.4027], ["Si", 0.1321, 0.8736, 0.4066], ["Si", 0.3851, 0.6258, 0.4036], ["Si", 0.6346, 0.3683, 0.4085], ["Si", 0.8842, 0.1322, 0.3968], ["Si", 0.6244, 0.8779, 0.3979], ["Si", 0.8717, 0.6308, 0.3993], ["Si", 0.005, 0.2571, 0.3534], ["Si", 0.2502, 0.9961, 0.3568], ["Si", 0.0051, 0.7542, 0.3577], ["Si", 0.253, 0.5029, 0.3579], ["Si", 0.5014, 0.2498, 0.3597], ["Si", 0.7523, 0.0041, 0.3555], ["Si", 0.5008, 0.7488, 0.355], ["Si", 0.7474, 0.4968, 0.3574], ["Si", 0.125, 0.125, 0.3114], ["Si", 0.375, 0.375, 0.3114], ["Si", 0.125, 0.625, 0.3114], ["Si", 0.375, 0.875, 0.3114], ["Si", 0.625, 0.125, 0.3114], ["Si", 0.875, 0.375, 0.3114], ["Si", 0.625, 0.625, 0.3114], ["Si", 0.875, 0.875, 0.3114], ["Si", 0.0, 0.0, 0.2669], ["Si", 0.25, 0.25, 0.2669], ["Si", 0.0, 0.5, 0.2669], ["Si", 0.25, 0.75, 0.2669], ["Si", 0.5, 0.0, 0.2669], ["Si", 0.75, 0.25, 0.2669], ["Si", 0.5, 0.5, 0.2669], ["Si", 0.75, 0.75, 0.2669], ["Si", 0.125, 0.375, 0.2224], ["Si", 0.375, 0.125, 0.2224], ["Si", 0.125, 0.875, 0.2224], ["Si", 0.375, 0.625, 0.2224], ["Si", 0.625, 0.375, 0.2224], ["Si", 0.875, 0.125, 0.2224], ["Si", 0.625, 0.875, 0.2224], ["Si", 0.875, 0.625, 0.2224], ["Si", 0.0, 0.25, 0.1779], ["Si", 0.25, 0.0, 0.1779], ["Si", 0.0, 0.75, 0.1779], ["Si", 0.25, 0.5, 0.1779], ["Si", 0.5, 0.25, 0.1779], ["Si", 0.75, 0.0, 0.1779], ["Si", 0.5, 0.75, 0.1779], ["Si", 0.75, 0.5, 0.1779], ["Si", 0.125, 0.125, 0.1334], ["Si", 0.375, 0.375, 0.1334], ["Si", 0.125, 0.625, 0.1334], ["Si", 0.375, 0.875, 0.1334], ["Si", 0.625, 0.125, 0.1334], ["Si", 0.875, 0.375, 0.1334], ["Si", 0.625, 0.625, 0.1334], ["Si", 0.875, 0.875, 0.1334], ["Si", 0.0011, 0.002, 0.0865], ["Si", 0.2486, 0.2486, 0.087], ["Si", 0.0011, 0.496, 0.0896], ["Si", 0.2462, 0.7536, 0.0887], ["Si", 0.503, 0.9962, 0.0886], ["Si", 0.7465, 0.2533, 0.0891], ["Si", 0.497, 0.502, 0.0874], ["Si", 0.7487, 0.7493, 0.0881], ["Si", 0.1173, 0.3706, 0.0411], ["Si", 0.3774, 0.1197, 0.0447], ["Si", 0.1305, 0.8799, 0.0405], ["Si", 0.3618, 0.622, 0.0433], ["Si", 0.6231, 0.3778, 0.0427], ["Si", 0.8678, 0.1285, 0.0435], ["Si", 0.6228, 0.8685, 0.0406], ["Si", 0.873, 0.6175, 0.0465], ["Si", 0.9628, 0.2742, 0.9967], ["Si", 0.2848, 0.9821, 0.9949], ["Si", 0.0096, 0.7316, 0.0048], ["Si", 0.2086, 0.5257, 0.9983], ["Si", 0.5157, 0.2302, 0.0012], ["Si", 0.7229, 0.0254, 0.9985], ["Si", 0.4679, 0.7619, 0.9996], ["Si", 0.7705, 0.4789, 0.9983], ["N", 0.9715, 0.9062, 0.6561], ["O", 0.7248, 0.8871, 0.8058], ["Al", 0.9197, 0.2709, 0.8236], ["N", 0.1761, 0.7361, 0.6958], ["Hf", 0.4632, 0.2421, 0.7743], ["Al", 0.8697, 0.549, 0.7908], ["O", 0.3101, 0.2939, 0.4757], ["O", 0.0813, 0.908, 0.8174], ["N", 0.1226, 0.682, 0.5779], ["O", 0.8655, 0.1455, 0.6525], ["Al", 0.278, 0.3304, 0.528], ["Al", 0.1477, 0.6024, 0.802], ["Al", 0.8053, 0.5143, 0.6839], ["O", 0.8746, 0.5305, 0.5515], ["O", 0.2592, 0.7238, 0.8072], ["Hf", 0.8415, 0.4391, 0.9017], ["O", 0.9968, 0.6445, 0.787], ["Hf", 0.4668, 0.8593, 0.9105], ["Hf", 0.9001, 0.0959, 0.9104], ["Al", 0.8494, 0.3647, 0.5318], ["N", 0.1513, 0.0079, 0.7147], ["Hf", 0.4181, 0.1129, 0.864], ["O", 0.4847, 0.5549, 0.8131], ["Al", 0.2791, 0.4507, 0.6319], ["Al", 0.5137, 0.0297, 0.6924], ["Al", 0.1494, 0.3624, 0.8603], ["O", 0.4752, 0.1828, 0.7085], ["Hf", 0.9829, 0.0603, 0.7035], ["N", 0.5695, 0.375, 0.7499], ["O", 0.1931, 0.4579, 0.537], ["N", 0.6336, 0.5555, 0.6923], ["O", 0.3421, 0.2996, 0.6435], ["Hf", 0.0176, 0.2862, 0.6388], ["Al", 0.3739, 0.2226, 0.5944], ["O", 0.0317, 0.5846, 0.4828], ["O", 0.3899, 0.8773, 0.4622], ["O", 0.0796, 0.3118, 0.8096], ["O", 0.1535, 0.7491, 0.8885], ["Al", 0.2232, 0.0502, 0.5929], ["O", 0.0585, 0.0933, 0.8825], ["O", 0.7827, 0.9854, 0.9501], ["O", 0.3322, 0.929, 0.8682], ["O", 0.6004, 0.3255, 0.6357], ["Hf", 0.9135, 0.9554, 0.807], ["O", 0.4256, 0.3209, 0.556], ["O", 0.5851, 0.0155, 0.487], ["Hf", 0.5102, 0.3934, 0.6863], ["Hf", 0.5134, 0.922, 0.5953], ["Al", 0.1498, 0.6028, 0.5208], ["O", 0.3438, 0.4994, 0.6827], ["O", 0.1169, 0.4453, 0.63], ["O", 0.6218, 0.1314, 0.9852], ["O", 0.5296, 0.0244, 0.902], ["O", 0.9106, 0.6256, 0.8984], ["Hf", 0.3182, 0.7251, 0.5965], ["Al", 0.2019, 0.8434, 0.8459], ["O", 0.9202, 0.9143, 0.7419], ["Al", 0.3581, 0.3763, 0.9249], ["O", 0.9313, 0.9911, 0.4867], ["Hf", 0.7483, 0.2436, 0.6075], ["O", 0.6829, 0.1015, 0.5749], ["N", 0.9394, 0.2686, 0.5735], ["O", 0.5611, 0.9128, 0.7296], ["O", 0.36, 0.9977, 0.6813], ["Al", 0.5731, 0.9376, 0.7866], ["O", 0.4164, 0.6804, 0.7359], ["O", 0.8751, 0.9288, 0.8753], ["O", 0.6442, 0.6308, 0.4613], ["O", 0.8958, 0.9872, 0.569], ["O", 0.2493, 0.7041, 0.495], ["Hf", 0.0077, 0.1254, 0.5301], ["O", 0.8691, 0.4257, 0.8272], ["O", 0.4578, 0.4914, 0.9026], ["O", 0.6145, 0.0076, 0.6483], ["O", 0.2386, 0.0591, 0.9528], ["O", 0.1237, 0.9907, 0.5535], ["O", 0.6225, 0.6215, 0.5733], ["O", 0.8985, 0.1324, 0.7947], ["N", 0.2633, 0.2633, 0.8902], ["O", 0.7312, 0.8015, 0.6709], ["Al", 0.4129, 0.6845, 0.7934], ["O", 0.4762, 0.2946, 0.8402], ["N", 0.8094, 0.197, 0.5013], ["Hf", 0.2503, 0.1574, 0.6965], ["O", 0.7192, 0.5492, 0.9531], ["O", 0.8216, 0.4815, 0.7407], ["N", 0.4905, 0.0736, 0.8045], ["N", 0.8638, 0.375, 0.9705], ["N", 0.6465, 0.7448, 0.8891], ["O", 0.6702, 0.4787, 0.8762], ["O", 0.1825, 0.5189, 0.8499], ["Al", 0.1575, 0.1592, 0.9214], ["O", 0.2472, 0.4761, 0.9482], ["Hf", 0.5408, 0.4665, 0.5594], ["O", 0.4017, 0.8283, 0.5567], ["O", 0.0184, 0.1869, 0.9555], ["Hf", 0.0999, 0.5936, 0.9112], ["O", 0.6789, 0.8683, 0.5706], ["O", 0.7705, 0.8064, 0.4913], ["O", 0.3899, 0.0657, 0.5962], ["Hf", 0.7874, 0.9252, 0.6273], ["N", 0.0747, 0.257, 0.7074], ["O", 0.7208, 0.6263, 0.7936], ["Al", 0.5944, 0.5901, 0.9177], ["O", 0.2275, 0.2062, 0.5632], ["O", 0.0299, 0.4091, 0.8973], ["N", 0.1042, 0.1441, 0.4692], ["O", 0.2863, 0.2641, 0.7546], ["O", 0.2156, 0.8925, 0.6212], ["O", 0.4493, 0.2867, 0.9583], ["N", 0.3892, 0.8787, 0.9728], ["Hf", 0.7633, 0.698, 0.5473], ["Al", 0.5244, 0.4464, 0.8519], ["Al", 0.2752, 0.612, 0.7162], ["Hf", 0.0367, 0.8595, 0.5911], ["Hf", 0.5671, 0.7428, 0.6896], ["O", 0.3756, 0.5416, 0.5973], ["O", 0.1922, 0.5087, 0.7555], ["O", 0.4963, 0.4914, 0.4988], ["Hf", 0.7471, 0.016, 0.5186], ["O", 0.9264, 0.6218, 0.6722], ["O", 0.5122, 0.8006, 0.8113], ["O", 0.8815, 0.3956, 0.47], ["O", 0.6993, 0.3679, 0.5574], ["O", 0.5086, 0.6951, 0.9528], ["Al", 0.2359, 0.8917, 0.6815], ["N", 0.4564, 0.7867, 0.6399], ["O", 0.146, 0.1372, 0.6364], ["Hf", 0.8228, 0.7939, 0.9149], ["N", 0.1021, 0.6275, 0.9787], ["O", 0.8612, 0.4064, 0.6444], ["O", 0.8455, 0.2425, 0.8773], ["Al", 0.6603, 0.7457, 0.8284], ["Hf", 0.9922, 0.7709, 0.703], ["Al", 0.1423, 0.3429, 0.7551], ["O", 0.9225, 0.7955, 0.9674], ["Hf", 0.9763, 0.5785, 0.6043], ["Al", 0.6569, 0.515, 0.7531], ["N", 0.8818, 0.7458, 0.5946]]}, "definitions": "The barrier for holes is the channel's valence edge less the insulator's, and that for electrons is the insulator's conduction edge less the channel's. By our own rule, the glass's valence edge passes over one filled level for every 20 anions, which in oxides usually puts it 0.2 to 0.7 eV under the highest, and with nitrogen can put it further. Its conduction edge passes over up to as many empty levels that are spread over fewer than ten atoms.", "run_times": ["r²SCAN and HSE06 on the channel's crystal in our DFT code (8 atoms): 26 s on 16 vCPUs (Intel Xeon).", "melt, quench and vibrations of the glass with PET-MAD, 6 runs (114 atoms): 3,104 to 4,281 s each on 4 vCPUs (AMD EPYC).", "r²SCAN relaxation of the glass in our DFT code, 6 runs (114 atoms): 205 to 747 s each on 16 vCPUs (Intel Xeon).", "levels of the glass in our DFT code, once with HSE06 and twice with dielectric-dependent PBE0, 6 runs (114 atoms): 409 to 640 s each on 16 vCPUs (AMD EPYC).", "melt and quench of the insulator on the channel with PET-MAD, 10 runs (227 atoms): 596 to 2,962 s each on 16 vCPUs (AMD EPYC, Intel Xeon).", "r²SCAN relaxation of the stack in our DFT code, 10 runs (227 atoms): 126 to 429 s each on 16 vCPUs (AMD EPYC, Intel Xeon)."]}